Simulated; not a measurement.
{"formula": "InGaHfCl6", "space_group": "P312", "property": "Bader charges", "method": {"name": "r²SCAN+rVV10, with Bader's analysis of the density", "program": "our DFT code", "known_error": "In our tests on over 100 crystals, our DFT code's and VASP's mean charges of an element differed by 0.01 e in the median, and by about 0.3 e at most, in perchlorates, where our DFT code's match a calculation with all the electrons."}, "notes": ["A Bader charge is not an oxidation state: in a salt it's usually smaller, and in an alloy it also counts how the atoms share the space.", "Our own script averages the atoms' charges, and gives any maximum of the density on a bond between two like atoms of a non-metal or metalloid to those atoms.", "The values leave out spin–orbit coupling.", "The remaining notes are on the crystal's structure and ground state.", "The gap of a halide in r²SCAN+rVV10 is typically 25 to 35% too narrow, by our tests."], "structure": {"cell": {"a": 7.192, "c": 6.121}, "sites": [["In", "1a", 0, 0, 0], ["Ga", "1d", "1/3", "2/3", 0.5], ["Hf", "1f", "2/3", "1/3", 0.5], ["Cl", "6l", 0.3927, 0.0488, 0.7309]], "relaxed_in": "r²SCAN+rVV10", "starting_structure": "a calculated one from the Alexandria database"}, "values": {"mean_charges_e": {"In": 0.86, "Ga": 0.78, "Hf": 2.48, "Cl": -0.69}, "mean_basin_volumes_Å3": {"In": 32.0, "Ga": 23.2, "Hf": 11.6, "Cl": 33.0}}, "ground_state": {"method": "r²SCAN+rVV10", "program": "our DFT code", "energy_above_hull_meV_per_atom": 71, "magnetic_order": "none"}, "notes_on_the_results": {"notes": ["The basins leave out 4% of the cell, where the density is under 0.001 electrons per bohr³."]}, "run_times": {"this_property": ["Our DFT code, r²SCAN+rVV10 single point with Bader charges (9 atoms, 150 k-points): 26 s on 4 vCPUs (AMD EPYC)."]}}